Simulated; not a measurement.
{"formula": "LaPdIn5", "space_group": "P4/mmm", "property": "optical response and colour of a metal", "method": {"name": "r²SCAN", "program": "dft", "known_error": "In our tests on 21 metals, its reflectance near 633 nm missed the measured one by 4 percentage points in the median, but by 19 to 28 in copper, TiN and AuAl₂, and in an earlier test by 38 in VN."}, "notes": ["The spectrum is that of independent particles, without local fields or spin–orbit coupling. The free electrons' damping isn't calculated, but taken as 0.1 eV. The transitions between bands are smeared by 0.1 eV, and their lifetimes, which would smooth peaks and dips, are left out.", "A reflectance is a flat surface's at normal incidence, and the colour is that of its mirror reflection in daylight. They and ε are means over polarisations. The film is free-standing and has that mean ε, and the sunlight is AM1.5G. The sphere is far smaller than the wavelength, and a value for a range is a mean over photon energy.", "r²SCAN misplaces the f levels of La, so the transitions from or to them are unreliable.", "The lowest plasmon is taken as the first energy at which ε₁ rises through zero with an ε₂ under 2, or under 5 if that zero is sharp. The strongest peak of energy loss can lie far higher. Over 8 eV ε₁ often grazes zero, so the plasmon can be many eV wide, and another zero could have counted. Its energy hasn't been tested against measurement."], "structure": {"cell": {"a": 4.759, "c": 7.636}, "sites": [["La", "1a", 0, 0, 0], ["Pd", "1b", 0, 0, 0.5], ["In", "1c", 0.5, 0.5, 0], ["In", "4i", 0, 0.5, 0.3044]], "relaxed_in": "r²SCAN", "starting_structure": "a calculated one from the Alexandria database"}, "values": {"unscreened_plasma_energy_of_free_electrons_eV": 5.36, "least_unscreened_plasma_energy_over_polarisations_eV": 4.43, "polarisation_of_plasmon_and_onset": "across c", "lowest_plasmon_eV": 11.77, "interband_onset_eV": null, "reflectance_percent": {"450 nm": 63, "550 nm": 66, "633 nm": 70, "650 nm": 71}, "permittivity_at_633_nm": {"ε1": -15, "ε2": 24}, "interband_ε2": {"0.5 eV": 49, "0.75 eV": 36, "1 eV": 32, "1.25 eV": 29, "1.5 eV": 32, "2 eV": 22, "3 eV": 9.9, "5 eV": 6.1}, "plasmonic_quality_−ε1/ε2_at_633_nm": 0.63, "colour_CIELAB": {"L*": 85, "a*": 1, "b*": 3, "C*": 3}, "sunlight_absorbed_by_an_opaque_piece_percent": 33, "daylight_through_a_10_nm_film_percent": 21, "width_of_hyperbolic_range_eV": 0.0, "absorption_of_a_small_sphere_in_water_um2_per_um3": {"400 to 700 nm": 16, "700 to 1350 nm": 4.2}, "mean_interband_ε2_from_800_to_2500_nm": 34}, "ground_state": {"method": "r²SCAN", "program": "dft", "energy_above_hull_meV_per_atom": 0, "magnetic_order": "none"}, "notes_on_the_results": {"notes": ["The free electrons' plasma energy is 5.36 eV (5.8 across c and 4.4 along c). The plasmon is given for light polarised across c, where the crystal conducts best. With the transitions between bands, the lowest plasmon lies at 11.77 eV, where that polarisation's ε₁ rises through zero and ε₂, with the free electrons' part, is 0.42.", "For light polarised across c, the ε₂ of the transitions between bands is already over 1 at 0.3 eV, the lowest energy that is looked at, so no onset is given. A clear window, in which it stays under 1 just above the plasmon, is looked for only where the plasmon lies under 5 eV.", "The absorption of a small sphere of it in water has no strong, clear peak between 0.5 and 5 eV, but rises to 88 μm² per μm³ by 5 eV. The sphere's plasmon needs ε₁ near −3.5 and a small ε₂.", "From 1.07 eV to 1.62 eV, ε₁ is negative for one polarisation and positive for another. But to count as hyperbolic it has to be larger in size than ε₂ in both, and no such range is 0.05 eV wide. Within that stretch it comes nearest at 1.36 eV, where ε is −9.7 + 26i across c and 9.8 + 37i along c."]}, "run_times": {"this_property": ["r²SCAN single point with independent-particle optics (7 atoms, 384 k-points, 66 empty bands): 16 min on 4 vCPUs (AMD EPYC)."]}}